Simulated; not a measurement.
{"formula": "ZnGeO3", "space_group": "R3c", "property": "relaxed structure and formation energy", "method": {"name": "r²SCAN", "program": "dft", "known_error": "On oxides and halides in our tests, it missed measured formation enthalpies by 0.07 eV per atom and volumes by 1% on average. Its competing phases and elements may have used one too. Put on one zero, their energies agreed within 0.13 meV per atom in nine of ten, but about one magnetic run in fifty ended in another state."}, "notes": ["A learned potential took the relaxation's first steps, and DFT finished it. No distortion of lower symmetry was looked for, except any that an order of spins or orbitals brings, so the crystal may be unstable against one.", "The hull is built from a list of measured and predicted phases of these elements, in the same method. Most of those were relaxed by a learned potential and then loosely by DFT, which in a few left the potential's cell as it was.", "The formation energy is relative to hcp Zn, diamond Ge and O₂ molecules.", "The relaxed crystal is itself among the listed phases, one from the Materials Project.", "The gap of an oxide of Zn, Cd, In or tetravalent Sn in r²SCAN is often half the real one."], "structure": {"cell": {"a": 5.016, "c": 13.051}, "sites": [["Zn", "6a", 0, 0, 0], ["Ge", "6a", 0, 0, 0.2238], ["O", "18b", 0.0542, 0.345, 0.2967]], "relaxed_in": "r²SCAN", "before_relaxation": {"source": "a calculated one from the Open Quantum Materials Database", "space_group": "R3c", "cell": {"a": 5.06, "c": 13.135}, "sites": [["Zn", "6a", 0, 0, 0], ["Ge", "6a", 0, 0, 0.2238], ["O", "18b", 0.054, 0.3457, 0.2961]]}}, "values": {"formation_energy_eV_per_atom": -1.691, "energy_above_hull_meV_per_atom": 81, "cohesive_energy_eV_per_atom": 4.47, "band_gap_eV": 2.46, "gap_is_direct": true, "least_direct_gap_eV": 2.46, "density_g_per_cm3": 6.52, "volume_Å3_per_atom": 9.48, "magnetic_order": "none", "dimensions_of_bonding": 3, "is_polar": true, "nearest_neighbours_Å": {"Ge–O": 1.87, "Zn–O": 1.97}, "neighbours": {"Zn": "6 O (3 at 1.97 and 3 at 2.28 Å) [ZnO₆ octahedron, uneven bonds, angles 71 to 114°]", "Ge": "6 O (3 at 1.87 and 3 at 1.95 Å) [GeO₆ octahedron, angles 85 to 96°]", "O": "2 Ge at 1.87 and 1.95 Å and 2 Zn at 1.97 and 2.28 Å"}, "shortest_distances_of_other_pairs_Å": {"Zn–Ge": 2.92, "Zn–Zn": 3.62, "Ge–Ge": 3.62}, "lowest_mixture_of_other_formulas": [{"formula": "Zn2GeO4", "space_group": "P4_122", "share_of_atoms": 0.7, "formation_energy_eV_per_atom": -1.753, "structure_is_from": "Alexandria"}, {"formula": "GeO2", "space_group": "P4_2/mnm", "share_of_atoms": 0.3, "formation_energy_eV_per_atom": -1.818, "structure_is_from": "the Materials Project"}], "energy_above_that_mixture_meV_per_atom": 81}, "notes_on_the_results": {"notes": ["Through its 6 O, Zn shares a face with 1 Ge, edges with 3 Ge, and corners with 6 Zn (Zn–O–Zn 117°) and 3 Ge. Through its 6 O, Ge shares a face with 1 Zn, edges with 3 Zn, and corners with 3 Zn and 6 Ge (Ge–O–Ge 143°).", "Another structure of this formula, one from the Materials Project in space group R-3, lies 65 meV per atom below the crystal. That structure has a formation energy of −1.757 eV per atom and 9.9 Å³ per atom, and is listed with 10 atoms in its primitive cell. On its own mesh of k-points, that structure's gap is 3.2 eV in r²SCAN. The Materials Project or the COD lists a sample in that space group.", "The Zn₂GeO₄ in the mixture lies 8 meV per atom below a measured form, which is in space group R-3 (COD 9014631).", "No moments survive from a start with parallel spins.", "The band gap is direct, at Γ."]}, "run_times": {"relaxation_and_ground_state": ["r²SCAN single point, 2 runs (10 atoms): 5 s (432 k-points) and 8 s (98 k-points, spin-polarised) on 4 vCPUs.", "r²SCAN relaxation (10 atoms, 98 k-points, 5 steps): 5 s on 4 vCPUs (AMD EPYC).", "r²SCAN single point with band energies, 2 runs (10 atoms, 98 k-points): 5 s (bands at 3 k-points) and 11 s (bands at 65 k-points) on 4 vCPUs (Intel Xeon).", "Together these used 2.3 vCPU-minutes."]}}